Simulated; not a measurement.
{"formula": "MgN2Cl2", "space_group": "C2/m", "property": "Bader charges", "method": {"name": "r²SCAN+rVV10, with Bader's analysis of the density", "program": "our DFT code", "known_error": "In our tests on over 100 crystals, our DFT code's and VASP's mean charges of an element differed by 0.01 e in the median, and by about 0.3 e at most, in perchlorates, where our DFT code's match a calculation with all the electrons."}, "notes": ["A Bader charge is not an oxidation state: in a salt it's usually smaller, and in an alloy it also counts how the atoms share the space.", "Our own script averages the atoms' charges, and gives any maximum of the density on a bond between two like atoms of a non-metal or metalloid to those atoms.", "The remaining notes are on the crystal's structure and ground state.", "The gap in r²SCAN+rVV10 is typically 20 to 30% too narrow, by our tests."], "values": {"mean_charges_e": {"Mg": 1.74, "N": 0.0, "Cl": -0.86}, "mean_basin_volumes_Å3": {"Mg": 5.4, "N": 18.5, "Cl": 30.8}}, "structure": {"cell": {"a": 6.3, "b": 3.621, "c": 9.32, "beta": 96.66}, "sites": [["Mg", "2a", 0, 0, 0], ["N", "4i", 0.0486, 0, 0.4551], ["Cl", "4i", 0.3584, 0, 0.1475]], "relaxed_in": "r²SCAN+rVV10", "starting_structure": "a calculated one from the Alexandria database"}, "ground_state": {"method": "r²SCAN+rVV10", "program": "our DFT code", "energy_above_hull_meV_per_atom": 4, "magnetic_order": "none"}, "run_times": {"this_property": ["Our DFT code, r²SCAN+rVV10 single point with Bader charges (5 atoms, 360 k-points): 12 s on 4 vCPUs (Intel Xeon)."]}}